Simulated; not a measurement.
{"formula": "Ca6In2O", "space_group": "Fm-3m", "property": "barrier to an atom's migration", "of": {"atom": "Ca", "mechanism": "interstitial", "path": "the easiest"}, "method": {"name": "r²SCAN in a supercell, on paths from nudged elastic bands in the learned potential PET-OMat", "program": "The DFT code, with UPET 0.3.1 and ASE 3.30 for the paths", "known_error": "For self-interstitials in our tests, plain r²SCAN was within 0.06 eV of the measured barrier in four pure metals, and 0.8 eV above it in platinum."}, "notes": ["The barrier is the least energy, above the lowest form of one isolated interstitial, at which the hops that were found join into an endless path. The energy to make the interstitial, its binding to other defects, and zero-point motion are left out.", "The supercell has 72 atoms and repeats every 14.1 Å, with the crystal's lattice held. The interstitial is neutral, since the crystal is a metal.", "The potential's own figures, the hops' lengths and the size corrections come from structures that the learned potential PET-OMat relaxed and DFT didn't. The potential was trained on PBE.", "Each energy has its own size correction, for the strain between the defect and its periodic copies, which the potential finds in a cell of 288 atoms.", "The search follows a limited number of forms and hops, and can miss a lower path.", "Fixed settings of the search for hops, unless a run says otherwise: BFGS relaxes the defect's forms to 0.015 eV/Å or for 150 steps, whichever comes first. Each hop is first relaxed halfway along, in up to 5 of the roomiest ways past the atoms in between. Only hops that may bear on a barrier, and a few more, get a band, by one of those ways. Another way gets one only if its middle lies below that band's top, so a lower way can be missed. A band starts with 5 to 9 images between its ends, and has springs of 1 eV/Å² and the improved tangent. FIRE moves it to 0.3 eV/Å or for 25 steps, and then, with its top image climbing and looser limits for the others, to 0.04 eV/Å or for 80 steps. A band that passes a resting place is split there. A top image that hasn't settled is then moved on its own, by BFGS. A hop is given up if its ends relax to other places, if over 0.12 eV/Å is left on its top image, or if an atom jumps over 2.2 Å between images. In a larger cell BFGS relaxes each form and saddle to 0.01 eV/Å or for 110 steps, with a saddle kept from moving along its unstable mode, or along its band if none is found. It counts as lost there if its fastest atom's distance to one of its 4 nearest neighbours changes by over 0.3 Å. Any band still running 120 minutes into the search is stopped, and so is any relaxation at 180 minutes.", "Fixed settings of the denser bands in PET-OMat: up to 12 hops that still have no saddle, and may decide the easiest path or the barrier that was asked for, get such bands from two starts, and keep the lower. Those have 7 to 35 images between their ends, whatever number the run has set, and springs of 5 eV/Å². FIRE moves them whole for up to 250 steps, and only then do their top images climb, by BFGS. They are given up 220 minutes into the search, and in this potential the search's other two limits on time are 180 minutes longer than usual.", "Fixed settings of DFT's correction of a hop: it takes up to 10 quasi-Newton steps, which start from the potential's force constants and move no atom over 0.2 Å. They end once the next is predicted to change the energy by under 0.02 eV, or 0.06 after the last that is allowed, and that change is added. A saddle whose first forces reach 0.15 eV/Å (rms) is also tested by a step off it, if any step is left.", "The remaining notes are on the crystal's structure and ground state.", "r²SCAN can give a metal moments that are too large, or that the real one lacks, and can choose the wrong order."], "caution": "Some of these results are doubtful; see the notes after them.", "structure": {"cell": {"a": 9.946}, "sites": [["Ca", "24e", 0.2406, 0, 0], ["In", "8c", 0.25, 0.25, 0.25], ["O", "4a", 0, 0, 0]], "relaxed_in": "r²SCAN", "starting_structure": "a calculated one from the Alexandria database"}, "values": {"barrier_eV": 0.08, "path_crosses_the_crystal": "in the bc plane", "hops_calculated_in_DFT": [{"between": "form A and form A", "atoms_move_by_Å": [1.76, 1.42, 1.4], "saddle_above_the_lowest_form_eV": 0.08}, {"between": "form A and form A", "atoms_move_by_Å": [1.42, 1.4, 1.29], "saddle_above_the_lowest_form_eV": 0.08}], "neighbours_of_the_atom_that_moves_farthest": {"at_the_limiting_saddle": "1 O at 2.56 Å and 2 In at 3.09 Å", "nearest_other_atom_there": "Ca at 2.88 Å", "nearest_O_there_had_they_not_moved": "2.64 Å", "nearest_O_when_it_is_on_its_lattice_site": "1 at 2.39 Å"}, "size_correction_in_the_barrier_eV": 0.0, "by_the_learned_potential_alone": {"barrier_eV": 0.12, "energies_along_the_limiting_hop_without_size_correction_eV": [0.0, 0.02, 0.04, 0.06, 0.05, 0.02, 0.01], "limiting_hop_bows_by_Å": 0.0}}, "ground_state": {"method": "r²SCAN", "program": "dft", "energy_above_hull_meV_per_atom": 46, "magnetic_order": "ferromagnetic", "kind_of_order_is_decided_in_this_method": false}, "notes_on_the_results": {"notes": ["As the potential relaxes it, without DFT, the interstitial can rest in several forms. Form A is a pair of Ca atoms 2.82 Å apart, in place of one on a site of Ca. Form B, which is 0.26 eV higher, is at (0.13, 0.13, 0.37), with 1 In at 2.78 Å and 3 Ca at 2.91 Å.", "The supercell's net moment is 10.6 μB with the interstitial at rest, and 10.9 at the saddle. Each was started from one pattern of spins, and other states of the spins or orbitals, which weren't searched, could shift the barrier.", "On the potential's interstitial and saddle, r²SCAN found forces of 0.07 eV/Å (rms). Relaxing them in r²SCAN moved atoms by up to 0.07 Å. That took 1 step for the interstitial and 1 step for the saddle.", "Of 9 candidate hops, the potential has a finished band for 6. The search dropped 1 of the 9 beforehand, for lying over about 5 eV halfway or for sliding to another resting place. With no correction for the cell's size, it has the limiting hop's top at 0.06 eV. The lowest hops that this calculation left to the potential are one from form A to form A, in which the interstitial only turns in place, 2 atoms moving by 1.99 and 1.99 Å, with its top at 0.29 eV; one from form A to form B, in which 2 atoms move together, by 1.89 and 1.40 Å, at 0.40 eV; one from form A to form B, in which 2 atoms move, but not in step, by 2.79 and 1.40 Å, at 0.40 eV. Those with no finished band include one from form B to form B, of 2.51 Å along ⟨100⟩, whose roughly relaxed middle lies at 2.13 eV.", "Joining hops into one network in all three directions takes 0.25 eV without a size correction, by a calculation that rests partly on structures which only the potential relaxed.", "To the potential this lattice is squeezed, with a mean pressure of 0.8 GPa, which can shift its own values. PET-OMat takes no spins as input, and learned mostly from parallel ones.", "In the supercell the potential has 0.17 eV for the saddle that limits its own easiest path, and on the same structures, with no atom moved, a second potential, MACE-MPA-0, has 0.17 eV."]}, "run_times": {"this_property": ["The learned potential PET-OMat, relaxations and nudged elastic bands for an interstitial's hops, then single points of the smaller cell in MACE-MPA-0 (73 atoms, at least 6 paths, minima and saddles relaxed again with 289 atoms): 3.4 min on 16 vCPUs (AMD EPYC).", "The learned potential PET-OMat, finite-difference Hessian to precondition DFT's steps, 3 runs (73 atoms): 36 to 41 s each on 4 vCPUs (Intel Xeon), summing to 1.9 min.", "r²SCAN single point, 6 runs (73 atoms, 3×3×3 k-mesh, spin-polarised): 6.2 to 13 min each on 16 vCPUs, summing to 51 min.", "Together these used 15 vCPU-hours."]}}